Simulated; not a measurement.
{"reaction": "[Zn(H₂O)₆]²⁺ + C₄H₅NO₄²⁻ ⇌ [Zn(C₄H₅NO₄)(H₂O)₃] + 3 H₂O", "what": "Binding of C₄H₅NO₄²⁻, to give Zn(II) with 1 × L-aspartate, at a net charge of 0", "ligand": {"name": "L-aspartate", "as_a_neutral_molecule": "C₄H₇NO₄", "SMILES_without_its_movable_protons,_and_with_its_donors_numbered": "[NH2:1][C@@H](CC([O-:4])=[O:5])C([O-:2])=[O:3]"}, "about": "An equilibrium in water at 25 °C and infinite dilution, of the sort that decides what wet etches, cleans and polishes dissolve and keep in solution. A complex here has one central atom, and is given in its lowest form found, with whatever number of bound waters that has. Ions and ligands are crossed to fill series, so many of these species would really precipitate, polymerise or react further, or form too slowly to be seen, and none of that is considered.", "series": ["Binding of C₄H₅NO₄²⁻, to give M(II) with 1 × L-aspartate, at a net charge of 0", "Binding of L, with a charge of −2, to give Zn(II) with 1 × L, at a net charge of 0", "Binding of C₄H₅NO₄²⁻, to give Zn(II) with n × L-aspartate, at a net charge of +2 − 2n"], "method": {"solvent": "There are two models of the water, both inside a continuum. The fuller one gives each solute 12 explicit outer waters, beyond any that are bound to its centre. The other has no outer waters. The continuum has no hydrogen bonds, and hydrates small or highly charged ions too weakly, so without outer waters a reaction that neutralises charge is often too favourable by many powers of ten.", "structures": "The learned potential OrbMol-v2, with a cheap continuum and corrections from DFT, searched the number of bound waters, the donors, the protons' places, the shape and the conformation. The lowest forms were then relaxed in B3LYP-D4 by PySCF, in C-PCM water with SMD's radii, with def2-SVP on H to F, def2-TZVP on heavier atoms (less the main groups' f functions), and diffuse functions on N, chalcogens and halogens. They were ranked by their free energy in ωB97M-V, the main method, less 8 kJ/mol for each bound water, which is our estimate of its gain from outer waters. The lowest was given outer waters, as were any close second and any likely form with one or two more bound waters, which may last only among outer ones. The lowest of those was then taken, by that method and the potential's vibrations, or by DFT's own where those were in doubt. It's used in every method. The model with no outer waters uses the form from which that cluster was begun, which needn't be its own lowest. Except under its clusters, a species is described below as it is with no outer waters.", "outer_waters": "The learned potential searched about 250 arrangements of the outer waters on that form, and B3LYP-D4 relaxed the whole of the likeliest cluster in which the solute keeps its protons and ligands. Its vibrations are from one-sided differences of DFT's forces, less the potential's estimate of their anharmonic error. A solute X has the chemical potential of X(H₂O)₁₂, less that of (H₂O)₁₂ at a twelfth of the liquid's concentration. One minimum so stands for the liquid's many arrangements. Bound waters may come off as it relaxes, which leaves more than 12 outer ones, and those further ones are subtracted at water's own chemical potential. The solute's conformation isn't searched again among the waters, so it may keep an inner hydrogen bond that they would really open. A free ligand, or an ion with only water's ligands, usually has the mean of two or three independent searches. Any CCSD(T) value with outer waters is ωB97M-V's, plus what CCSD(T) changes in the reaction without them, in which each proton is for this counted as H₃O⁺ less H₂O. There is none if a species has another form among the waters.", "free_energies": "All methods share the terms for nuclear motion: a rigid rotor with B3LYP-D4's unscaled harmonic vibrations, from differences of its forces, with Grimme's free-rotor entropy for modes under about 100 cm⁻¹. Small imaginary wavenumbers, which waters' nearly free turns often give, count as real. The terms include the spin's multiplicity and the symmetry number, which for a complex and its clusters is that of its donors on the nearest ideal polyhedron, halved if it's chiral and its ligand isn't. A linear complex has the whole molecule's, if that is larger. Other forms, conformers and orbital degeneracy aren't counted. Solutes are at 1 mol/L, and water is the pure liquid.", "energies": "Final energies are single points by PySCF, in the def2-TZVPD basis with density fitting, in SMD's continuum of water at 25 °C, with SMD18's radii for Br and I and at least 2 Å for each metal. Elements past Kr have def2's scalar-relativistic core potentials, and there is no other relativity, no spin–orbit coupling and no counterpoise correction. The second continuum is C-PCM, with 1.2 times the van der Waals radii (1.32 Å for H, and at least 2.4 Å for metals) and no surface tensions. The values in a vacuum are on the same structures. There most ions with two or more negative charges don't bind their last electrons, which only the basis holds in. CCSD(T) is a composite estimate of its basis limit in a vacuum, with ωB97M-V's solvation energy added: Hartree–Fock in quadruple zeta, MP2's correlation extrapolated from triple and quadruple zeta (both by PySCF), and Psi4's DLPNO-CCSD(T) less its local MP2 in triple zeta, with its normal cut-offs, but for a tight one on pairs and looser ones on triples. The bases are jun-cc-pV(n+d)Z for H, B to F and Al to Cl, cc-pwCVnZ for the d block, and aug-cc-pwCVnZ less its highest diffuse shell for the heavier p block, with core potentials from Cu on. The d block's outer cores and the heavier p block's d shells are correlated, and other cores are frozen. On 14 small reactions of ours, the local approximation was 0.014 eV (0.6% of their mean size) from canonical CCSD(T) on average, and at most 0.04 eV (3%), and bound every complex a little too weakly.", "water": "With outer waters, a water molecule's chemical potential is the step from (H₂O)₁₂ to (H₂O)₁₃, by the means of about 16 searches of each. Without them, it's that of one molecule in the continuum, at 55.34 mol/L.", "properties": "Charges, spins and Wiberg's bond orders are of ωB97M-V's orbitals in SMD, in intrinsic atomic orbitals that are built on the free atoms' Hartree–Fock orbitals. The frontier levels are that calculation's too, where the lowest empty one is often a diffuse state, and the dipole is about the centre of mass.", "tests": "Of 464 species that were searched again with twice the starts, 13 came out over 14 kJ/mol lower with outer waters, which is 2.5 powers of ten in a constant, and 13 as much higher. The largest fall was 25 kJ/mol. Of 925 searches of outer waters on ions that had several, 1 ended over 25 kJ/mol above their middle one, or the lower of two. Such a stray is left out, but wouldn't be noticed in a complex with a ligand, which nearly always has only one. In 189 reactions with no outer waters, ωB97M-V/def2-QZVPPD was 2.9 kJ/mol from the main method on average (4.2% of their free energies' mean size). In 189 reactions with no outer waters, ωB97M-V by Psi4 was 0.9 kJ/mol from the main method on average (1.3% of their free energies' mean size).", "runs": "The runs below include those on rival forms, whose warnings needn't apply to the forms that are used."}, "results": [{"model": "with 12 outer waters", "equation": "[Zn(H₂O)₆]²⁺ + C₄H₅NO₄²⁻ ⇌ [Zn(C₄H₅NO₄)(H₂O)₃] + 3 H₂O", "known_error": "Against 553 binding constants that were measured, or follow from measured constants, ωB97M-V's values with 12 outer waters were 2.5 powers of ten off on average (50% of their mean size), with a mean error of +1.8. The other methods' average misses were: PBE0-D3(BJ) 3.3, r²SCAN-D4 2.9, CCSD(T) 2.5 (on 131). Between like-charged cases that differ only in the ion or the ligand, the 2741 changes were off by 67% of their measured mean size, and 92% of the 1754 of a power of ten or more had the right sign. Within one oxidation state, the 2708 changes were off by 67% of their measured mean size, and 92% of the 1736 of a power of ten or more had the right sign. The check of ωB97M-V, whose marks were 2 powers of ten, 50% and 85%, was missed. For the 80 with a ligand that we class, like this one, as binding by three or more donors, the mean error was +6.2, with a standard deviation of 4.0. For the 77 with this case's charges, the mean error was +2.1, with a standard deviation of 2.1. For the 45 with this ion, the mean error was +2.7, with a standard deviation of 2.1. Too few have this ligand to give an error for those.", "scatter": "Independent searches of one solute's outer waters scatter by about 6 kJ/mol, which here is a standard deviation of about 1.3 in the value.", "log₁₀ K of binding": {"ωB97M-V": 9.6, "PBE0-D3(BJ)": 11.9, "r²SCAN-D4": 10.4, "CCSD(T)": 11.3}, "agreement": "The 4 methods agree in sign, and span 2.3, or 24% of ωB97M-V's value. They share the structures and the model of the water, whose errors aren't in that spread."}, {"model": "with no outer waters", "equation": "[Zn(H₂O)₆]²⁺ + C₄H₅NO₄²⁻ ⇌ [Zn(C₄H₅NO₄)(H₂O)₃] + 3 H₂O", "known_error": "Against 553 binding constants that were measured, or follow from measured constants, ωB97M-V's values with no outer waters were 9.3 powers of ten off on average (185% of their mean size), with a mean error of +9.3. The other methods' average misses were: PBE0-D3(BJ) 10.0, r²SCAN-D4 10.1, LC-ωPBE-D3(BJ) 10.4, CCSD(T) 9.1 (on 188). Between like-charged cases that differ only in the ion or the ligand, the 2741 changes were off by 121% of their measured mean size, and 93% of the 1754 of a power of ten or more had the right sign. Within one oxidation state, the 2708 changes were off by 120% of their measured mean size, and 93% of the 1736 of a power of ten or more had the right sign. The check of ωB97M-V, whose marks were 2 powers of ten, 50% and 85%, was missed. For the 80 with a ligand that we class, like this one, as binding by three or more donors, the mean error was +16.8, with a standard deviation of 9.9. For the 77 with this case's charges, the mean error was +10.2, with a standard deviation of 3.4. For the 45 with this ion, the mean error was +8.0, with a standard deviation of 5.3. Too few have this ligand to give an error for those.", "log₁₀ K of binding": {"ωB97M-V": 19.0, "PBE0-D3(BJ)": 19.7, "r²SCAN-D4": 18.9, "LC-ωPBE-D3(BJ)": 20.9, "CCSD(T)": 20.7}, "agreement": "The 5 methods agree in sign, and span 2.0, or 11% of ωB97M-V's value. They share the structures and the model of the water, whose errors aren't in that spread.", "in_another_continuum": {"ωB97M-V in C-PCM": 25.6}}], "free_energy's_parts_kJ_per_mol": {"ωB97M-V energy in a vacuum": -1452.9, "ωB97M-V SMD solvation": 1372.3, "B3LYP-D4 nuclear motion, with spin and symmetry": -28.1, "total with no outer waters": -108.7, "ωB97M-V change to the model with outer waters": 53.8, "total with 12 outer waters": -54.9}, "species": [{"species": "[Zn(H₂O)₆]²⁺", "spin": "singlet", "coordination_number": 6, "shape": "octahedral", "bonds_to_the_centre": [{"donor": "H₂O", "B3LYP-D4_lengths_Å": [2.12, 2.12, 2.121, 2.125, 2.128, 2.128], "ωB97M-V_bond_orders": [0.11, 0.11, 0.11, 0.11, 0.11, 0.11]}], "ωB97M-V_charges_e": {"Zn": 1.58, "H₂O, on average": 0.07}, "most_positive_proton": {"on": "O", "ωB97M-V_charge_e": 0.436, "B3LYP-D4_bond_length_Å": 0.971}, "ωB97M-V_levels_eV": {"highest filled": -12.048, "lowest empty": 0.319}, "ωB97M-V_dipole_D": 6.14, "ωB97M-V_SMD_solvation_energy_kJ_per_mol": -912.2, "CCSD_T1_diagnostic": 0.0096, "B3LYP-D4_zero_point_energy_kJ_per_mol": 382.4, "B3LYP-D4_symmetric_stretch_of_the_bonds_to_the_centre_cm⁻¹": 347, "symmetry_number": 24, "searched": {"relaxations by the learned potential": 264, "constitutions ranked by DFT": 9, "forms that DFT began to relax": 6}, "other_forms": [{"form": "[Zn(H₂O)₅]²⁺", "spin": "singlet", "shape": "trigonal bipyramidal", "donors": {"H₂O": 5}, "free_energy_above_it_with_no_outer_waters_kJ_per_mol": {"ωB97M-V": 15.4, "PBE0-D3(BJ)": 12.4, "r²SCAN-D4": 18.5, "LC-ωPBE-D3(BJ)": 10.0}}], "its_clusters_with_outer_waters": [{"hydrogen_bonds_given_to_the_outer_waters": 12, "hydrogen_bonds_taken_from_them": 5, "ωB97M-V_charge_on_them_e": 0.56, "B3LYP-D4_bonds_to_the_centre_Å": {"H₂O": [2.102, 2.126, 2.15, 2.161, 2.169, 2.171]}, "ωB97M-V_chemical_potential_less_that_with_no_outer_waters_kJ_per_mol": -14.2}, {"hydrogen_bonds_given_to_the_outer_waters": 12, "hydrogen_bonds_taken_from_them": 5, "ωB97M-V_charge_on_them_e": 0.54, "B3LYP-D4_bonds_to_the_centre_Å": {"H₂O": [2.125, 2.137, 2.139, 2.141, 2.162, 2.184]}, "ωB97M-V_chemical_potential_less_that_with_no_outer_waters_kJ_per_mol": -15.3}, {"hydrogen_bonds_given_to_the_outer_waters": 11, "hydrogen_bonds_taken_from_them": 4, "ωB97M-V_charge_on_them_e": 0.56, "B3LYP-D4_bonds_to_the_centre_Å": {"H₂O": [2.119, 2.123, 2.126, 2.138, 2.162, 2.198]}, "ωB97M-V_chemical_potential_less_that_with_no_outer_waters_kJ_per_mol": -17.9}]}, {"species": "C₄H₅NO₄²⁻", "spin": "singlet", "most_positive_proton": {"on": "N", "ωB97M-V_charge_e": 0.29, "B3LYP-D4_bond_length_Å": 1.021}, "ωB97M-V_most_negative_donor's_charge_e": -0.79, "ωB97M-V_levels_eV": {"highest filled": -8.941, "lowest empty": 1.129}, "ωB97M-V_dipole_D": 2.37, "ωB97M-V_SMD_solvation_energy_kJ_per_mol": -837.8, "CCSD_T1_diagnostic": 0.0167, "B3LYP-D4_zero_point_energy_kJ_per_mol": 254.8, "symmetry_number": 1, "searched": {"relaxations by the learned potential": 220, "constitutions ranked by DFT": 1, "forms that DFT began to relax": 4}, "its_clusters_with_outer_waters": [{"hydrogen_bonds_given_to_the_outer_waters": 0, "hydrogen_bonds_taken_from_them": 10, "ωB97M-V_charge_on_them_e": -0.73, "ωB97M-V_chemical_potential_less_that_with_no_outer_waters_kJ_per_mol": -39.3}, {"hydrogen_bonds_given_to_the_outer_waters": 0, "hydrogen_bonds_taken_from_them": 10, "ωB97M-V_charge_on_them_e": -0.72, "ωB97M-V_chemical_potential_less_that_with_no_outer_waters_kJ_per_mol": -39.4}, {"hydrogen_bonds_given_to_the_outer_waters": 0, "hydrogen_bonds_taken_from_them": 9, "ωB97M-V_charge_on_them_e": -0.73, "ωB97M-V_chemical_potential_less_that_with_no_outer_waters_kJ_per_mol": -26.5}]}, {"species": "[Zn(C₄H₅NO₄)(H₂O)₃]", "spin": "singlet", "coordination_number": 6, "shape": "octahedral", "opposite_each_other": ["H₂O and amine N of C₄H₅NO₄", "H₂O and carboxyl O (like atom 2) of C₄H₅NO₄", "H₂O and carboxyl O (like atom 4) of C₄H₅NO₄"], "bonds_to_the_centre": [{"donor": "carboxyl O (like atom 4) of C₄H₅NO₄", "B3LYP-D4_lengths_Å": [2.079], "ωB97M-V_bond_orders": [0.12]}, {"donor": "carboxyl O (like atom 2) of C₄H₅NO₄", "B3LYP-D4_lengths_Å": [2.114], "ωB97M-V_bond_orders": [0.11]}, {"donor": "amine N of C₄H₅NO₄", "B3LYP-D4_lengths_Å": [2.114], "ωB97M-V_bond_orders": [0.15]}, {"donor": "H₂O", "B3LYP-D4_lengths_Å": [2.149, 2.168, 2.177], "ωB97M-V_bond_orders": [0.1, 0.1, 0.1]}], "ωB97M-V_charges_e": {"Zn": 1.55, "C₄H₅NO₄": -1.74, "H₂O, on average": 0.06}, "most_positive_proton": {"on": "O", "ωB97M-V_charge_e": 0.431, "B3LYP-D4_bond_length_Å": 0.971}, "ωB97M-V_levels_eV": {"highest filled": -9.757, "lowest empty": 0.478}, "ωB97M-V_dipole_D": 23.04, "ωB97M-V_SMD_solvation_energy_kJ_per_mol": -285.3, "CCSD_T1_diagnostic": 0.014, "B3LYP-D4_zero_point_energy_kJ_per_mol": 456.4, "symmetry_number": 1, "searched": {"relaxations by the learned potential": 264, "constitutions ranked by DFT": 32, "forms that DFT began to relax": 9}, "other_forms": [{"form": "[Zn(C₄H₅NO₄)(H₂O)₄]", "spin": "singlet", "shape": "octahedral", "donors": {"amine N of C₄H₅NO₄": 1, "carboxyl O (like atom 4) of C₄H₅NO₄": 1, "H₂O": 4}, "free_energy_above_it_with_no_outer_waters_kJ_per_mol": {"ωB97M-V": 17.9, "PBE0-D3(BJ)": 17.0, "r²SCAN-D4": 14.5, "LC-ωPBE-D3(BJ)": 20.9}}, {"form": "[Zn(C₄H₅NO₄)(H₂O)₂]", "spin": "singlet", "shape": "square pyramidal", "donors": {"amine N of C₄H₅NO₄": 1, "carboxyl O (like atom 4) of C₄H₅NO₄": 1, "carboxyl O (like atom 2) of C₄H₅NO₄": 1, "H₂O": 2}, "free_energy_above_it_with_no_outer_waters_kJ_per_mol": {"ωB97M-V": 7.9, "PBE0-D3(BJ)": 3.9, "r²SCAN-D4": 9.7, "LC-ωPBE-D3(BJ)": 1.8}}], "B3LYP-D4_harmonic_wavenumbers_cm⁻¹": "40 56 69 74 78 94 105 114 118 123 132 149 170 199 216 241 258 277 307 314 350 395 415 425 428 484 523 546 549 552 585 603 683 718 836 860 903 952 1009 1038 1113 1167 1230 1330 1338 1354 1385 1423 1432 1572 1582 1583 1584 1591 1622 3050 3076 3118 3486 3557 3750 3751 3754 3825 3827 3830", "B3LYP-D4_atoms_Å": "Zn 0.000 0.000 0.000; N 1.470 0.129 1.514; C 1.593 1.585 1.716; C 2.482 2.216 0.633; C 2.075 2.080 -0.840; O 1.146 1.271 -1.182; O 2.709 2.773 -1.665; C 0.190 2.235 1.736; O -0.754 1.603 1.154; O 0.067 3.343 2.294; H 1.147 -0.323 2.372; H 2.380 -0.282 1.291; H 2.059 1.810 2.687; H 2.599 3.288 0.848; H 3.492 1.779 0.716; O 0.808 -1.739 -1.012; O -1.580 0.217 -1.440; O -1.326 -1.431 0.967; H -2.100 -0.587 -1.598; H 0.151 -2.278 -1.482; H -0.867 -2.226 1.282; H -1.262 0.495 -2.314; H -1.745 -1.052 1.758; H 1.455 -1.482 -1.689", "forms_compared_with_outer_waters": {"about": "Each is from its own search, and as DFT left it. Their free energies are by ωB97M-V and the learned potential's vibrations, and are unsure by about 10 kJ/mol. ", "forms": [{"form": "[Zn(C₄H₅NO₄)(H₂O)₃]", "spin": "singlet", "shape": "octahedral", "donors": {"amine N of C₄H₅NO₄": 1, "carboxyl O (like atom 4) of C₄H₅NO₄": 1, "carboxyl O (like atom 2) of C₄H₅NO₄": 1, "H₂O": 3}, "free_energy_kJ_per_mol": 0}, {"form": "[Zn(C₄H₅NO₄)(H₂O)₄]", "spin": "singlet", "shape": "octahedral", "donors": {"amine N of C₄H₅NO₄": 1, "carboxyl O (like atom 4) of C₄H₅NO₄": 1, "H₂O": 4}, "free_energy_kJ_per_mol": 7}]}, "its_clusters_with_outer_waters": [{"hydrogen_bonds_given_to_the_outer_waters": 7, "hydrogen_bonds_taken_from_them": 6, "ωB97M-V_charge_on_them_e": 0.05, "B3LYP-D4_bonds_to_the_centre_Å": {"carboxyl O (like atom 4) of C₄H₅NO₄": [2.094], "amine N of C₄H₅NO₄": [2.112], "carboxyl O (like atom 2) of C₄H₅NO₄": [2.158], "H₂O": [2.162, 2.163, 2.164]}, "ωB97M-V_chemical_potential_less_that_with_no_outer_waters_kJ_per_mol": -24.1}], "the_first_cluster's_B3LYP-D4_atoms_Å": "Zn 0.000 0.000 0.000; N 1.533 -0.086 1.451; C 1.711 1.316 1.866; C 2.586 2.079 0.860; C 2.093 2.161 -0.581; O 1.066 1.530 -0.954; O 2.765 2.880 -1.379; C 0.334 1.995 2.048; O -0.659 1.463 1.444; O 0.271 3.020 2.752; H 1.206 -0.647 2.240; H 2.431 -0.491 1.164; H 2.217 1.377 2.842; H 2.742 3.108 1.217; H 3.585 1.615 0.831; O 0.737 -1.481 -1.394; O -1.623 0.425 -1.367; O -1.281 -1.550 0.794; H -1.884 -0.433 -1.762; H -0.034 -1.926 -1.802; H -0.753 -2.164 1.371; H -1.347 1.003 -2.131; H -1.944 -1.100 1.377; H 1.292 -1.110 -2.133; O 0.372 -3.139 2.214; H 0.066 -4.039 2.402; H 1.081 -3.240 1.527; O -0.925 2.010 -3.432; H -1.322 1.729 -4.271; H 0.044 2.071 -3.611; O 4.186 -1.405 0.654; H 4.437 -1.035 -0.236; H 5.017 -1.652 1.085; O 2.373 -0.472 -3.277; H 2.172 0.459 -3.557; H 2.449 -0.984 -4.097; O -1.889 -2.335 -1.765; H -2.489 -3.048 -2.028; H -1.883 -2.312 -0.781; O 2.189 -3.211 0.185; H 2.971 -2.647 0.403; H 1.664 -2.648 -0.433; O 2.912 -5.551 -1.070; H 2.675 -4.694 -0.637; H 3.530 -5.306 -1.774; O 1.821 2.145 -3.791; H 2.247 2.619 -4.521; H 2.199 2.520 -2.946; O -2.925 0.105 2.220; H -3.482 0.392 1.461; H -2.156 0.715 2.160; O 4.746 -0.411 -1.782; H 5.006 0.538 -1.708; H 3.924 -0.416 -2.322; O -4.049 1.059 -0.143; H -3.210 0.881 -0.628; H -4.719 0.531 -0.602; O 5.416 2.267 -1.455; H 5.796 2.676 -2.247; H 4.487 2.603 -1.410"}], "run_times": ["a search by a learned potential (OrbMol-v2, with a cheap continuum), with single points by B3LYP-D4 in C-PCM water in PySCF, 2 runs (3 to 22 atoms): 18 to 226 s each on 8 vCPUs (AMD EPYC).", "relaxation of the likeliest forms by B3LYP-D4 in C-PCM water, in PySCF, 2 runs (14 to 19 atoms): 170 to 412 s each on 8 vCPUs (AMD EPYC, Intel Xeon).", "a search by a learned potential (OrbMol-v2, with a cheap continuum), with single points and forces by B3LYP-D4 in C-PCM water in PySCF (19 atoms): 164 s on 8 vCPUs (AMD EPYC).", "relaxation of the likeliest forms by B3LYP-D4 in C-PCM water, in PySCF (3 atoms): 17 s on 4 vCPUs (AMD EPYC).", "vibrations by B3LYP-D4 in C-PCM water, in PySCF, 2 runs (3 to 14 atoms): 5 to 383 s each on 4 vCPUs (AMD EPYC).", "def2-TZVPD single points in PySCF, in four functionals in SMD water, and in ωB97M-V also in C-PCM and a vacuum, 9 runs (3 to 24 atoms): 11 to 837 s each on 4 vCPUs (AMD EPYC).", "vibrations by B3LYP-D4 in C-PCM water, in PySCF, 5 runs (16 to 27 atoms): 155 to 1,675 s each on 16 vCPUs (AMD EPYC, Intel Xeon).", "a search of outer waters by a learned potential (OrbMol-v2, with a cheap continuum), 8 runs (50 to 63 atoms): 774 to 1,521 s each on 32 vCPUs (AMD EPYC, Intel Xeon).", "relaxation with outer waters by B3LYP-D4 in C-PCM water, in PySCF, 7 runs (50 to 60 atoms): 674 to 1,207 s each on 16 vCPUs (AMD EPYC).", "vibrations with outer waters by B3LYP-D4 in C-PCM water, in PySCF, 15 runs (50 to 60 atoms): 1,086 to 2,728 s each on 32 vCPUs (AMD EPYC, Intel Xeon).", "def2-TZVPD single points in PySCF, in three functionals in SMD water, 6 runs (50 to 55 atoms): 799 to 1,275 s each on 16 vCPUs (AMD EPYC, Intel Xeon).", "a search by a learned potential (OrbMol-v2, with a cheap continuum), with single points by B3LYP-D4 in C-PCM water in PySCF (14 atoms): 105 s on 16 vCPUs (AMD EPYC).", "a search by a learned potential (OrbMol-v2, with a cheap continuum), with single points and forces by B3LYP-D4 in C-PCM water in PySCF (30 atoms): 609 s on 16 vCPUs (AMD EPYC).", "relaxation of the likeliest forms by B3LYP-D4 in C-PCM water, in PySCF (30 atoms): 1,265 s on 16 vCPUs (Intel Xeon).", "def2-TZVPD single points in PySCF, in four functionals in SMD water, and in ωB97M-V also in C-PCM and a vacuum, 2 runs (27 to 30 atoms): 601 to 838 s each on 8 vCPUs (AMD EPYC).", "def2-TZVPD single points in PySCF, in three functionals in SMD water, 2 runs (60 to 63 atoms): 1,332 to 1,393 s each on 32 vCPUs (AMD EPYC).", "relaxation with outer waters by B3LYP-D4 in C-PCM water, in PySCF (63 atoms): 1,411 s on 32 vCPUs (AMD EPYC)."]}